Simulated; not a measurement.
{"formula": "ScTaFe2", "space_group": "P4/mmm", "property": "relaxed structure and formation energy", "method": {"name": "r²SCAN", "program": "dft", "known_error": "On magnetic metals in our tests, it missed measured formation enthalpies by 0.08 eV per atom and volumes by 2% on average. Its competing phases and elements may have used any of our builds. Put on one zero, their energies agreed within 0.13 meV per atom in nine of ten, but about one magnetic run in fifty ended in another state."}, "notes": ["A learned potential took the relaxation's first steps, and DFT finished it. No distortion of lower symmetry was looked for, except any that an order of spins or orbitals brings, so the crystal may be unstable against one.", "The values with spin–orbit coupling rest on a further run, with no atom moved and the spins started along c. All the others leave it out.", "The hull is built from a list of measured and predicted phases of these elements, in the same method. Most of those were relaxed by a learned potential and then loosely by DFT, which in a few left the potential's cell as it was.", "In our tests the cohesive energies of 22 transition metals missed by 0.4 eV per atom on average, and a compound carries its elements' errors in proportion.", "The states at the Fermi level are averaged over about 0.1 eV.", "The formation energy is relative to hcp Sc (ferromagnetic in r²SCAN, unlike the real metal; the moments lower that metal by about 40 meV per Sc atom), bcc Ta and ferromagnetic bcc Fe.", "r²SCAN puts the magnetic metals Cr, Fe and Co too low in energy beside many of their compounds, so one that has been made can seem unstable, most of all where that element is among its competing phases. In our tests, the formation energies of CoSb, Co₂P, Zr₂Co, HfCo₂, FeGe, FeSi and Cr₃Si lay about 0.1 to 0.2 eV per atom above measured ones, but those of Pt's alloys with Cr or Fe (CrPt₃, FePt, FePt₃ and Fe₃Pt) lay about as far below.", "r²SCAN can give a metal moments that are too large, or that the real one lacks, and can choose the wrong order."], "values": {"formation_energy_eV_per_atom": -0.023, "energy_above_hull_meV_per_atom": 103, "cohesive_energy_eV_per_atom": 5.35, "band_gap_eV": 0.0, "states_at_fermi_level_per_eV_per_atom": 0.3, "unenhanced_sommerfeld_coefficient_mJ_per_K2_per_mol_of_atoms": 0.7, "density_g_per_cm3": 9.58, "volume_Å3_per_atom": 14.64, "magnetic_order": "antiferromagnetic", "kind_of_order_is_decided_in_this_method": true, "net_moment_μB_per_formula_unit": 0.0, "formation_energy_with_spin_orbit_eV_per_atom": -0.03, "band_gap_with_spin_orbit_eV": 0.0, "states_at_fermi_level_with_spin_orbit_per_eV_per_atom": 0.3, "dimensions_of_bonding": 3, "is_polar": false, "nearest_neighbours_Å": {"Ta–Fe": 2.6, "Sc–Fe": 2.74}, "neighbours": {"Sc": "8 Fe at 2.74 Å, 4 Sc at 3.07 Å and 2 Ta at 3.10 Å", "Ta": "8 Fe at 2.60 Å, 4 Ta at 3.07 Å and 2 Sc at 3.10 Å", "Fe": "4 Ta at 2.60 Å, 4 Sc at 2.74 Å and 5 Fe (1 at 2.85 and 4 at 3.07 Å)"}, "lowest_mixture_of_other_formulas": [{"formula": "ScFe2", "space_group": "Fd-3m", "share_of_atoms": 0.75, "formation_energy_eV_per_atom": -0.164, "structure_is_from": "the Materials Project"}, {"formula": "Ta", "space_group": "P-42_1m", "share_of_atoms": 0.25, "formation_energy_eV_per_atom": -0.01, "lies_below_the_elements_reference": true, "structure_is_from": "the Materials Project"}], "energy_above_that_mixture_meV_per_atom": 103}, "structure": {"cell": {"a": 3.073, "c": 6.199}, "sites": [["Sc", "1a", 0, 0, 0], ["Ta", "1b", 0, 0, 0.5], ["Fe", "2h", 0.5, 0.5, 0.2703]], "relaxed_in": "r²SCAN", "before_relaxation": {"source": "a calculated one from the Alexandria database", "space_group": "P4/mmm", "cell": {"a": 3.067, "c": 6.219}, "sites": [["Sc", "1a", 0, 0, 0], ["Ta", "1b", 0, 0, 0.5], ["Fe", "2h", 0.5, 0.5, 0.2676]]}}, "notes_on_the_results": {"notes": ["Another structure of this formula, one from the Materials Project in space group Fm-3m, lies 30 meV per atom above the crystal.", "The relaxed crystal is itself among the listed phases, one from Alexandria.", "It has no gap, as the valence and conduction bands overlap, by at least 0.62 eV.", "With spin–orbit coupling it has no gap, as the valence and conduction bands overlap by at least 0.54 eV. Without it there is none, as they overlap by at least 0.62 eV. The two overlaps come from different k-points, so a change in them needn't all be the coupling's."]}, "run_times": {"relaxation_and_ground_state": ["The learned potential PET-OMat, first guess at the structure, which DFT may not use (4 atoms): 8 s on 4 vCPUs (AMD EPYC).", "r²SCAN single point, 22 runs: from 6 s (4 atoms, 810 k-points, light settings) to 34 s (8 atoms, 400 k-points, spin-polarised, light settings) on 4 vCPUs, summing to 5.7 min.", "r²SCAN single point, 2 runs (spin-polarised): 15 s (16 atoms, 256 k-points, light settings) and 17 s (8 atoms, 704 k-points) on 16 vCPUs (AMD EPYC).", "r²SCAN relaxation, 8 runs (4 atoms, spin-polarised): from 21 s (648 k-points, 5 steps) to 35 s (648 k-points, 9 steps) on 4 vCPUs (AMD EPYC), summing to 3.6 min.", "r²SCAN relaxation, 5 runs: from 11 s (4 atoms, 3,584 k-points, 5 steps) to 28 s (4 atoms, 3,584 k-points, spin-polarised, 6 steps) on 16 vCPUs (AMD EPYC), summing to 1.8 min.", "r²SCAN single point, 2 runs (4 atoms, spin-polarised, light settings): 15 s (648 k-points) and 22 s (800 k-points) on 4 vCPUs.", "r²SCAN single point with band energies, 2 runs (4 atoms, 3,584 k-points, spin-polarised): 18 s (bands at 325 k-points) and 28 s (bands at 1,029 k-points) on 16 vCPUs (AMD EPYC).", "r²SCAN single point with band energies, 2 runs (4 atoms, 3,584 k-points, spin-polarised): 42 s (bands at 52 k-points) and 43 s (bands at 25 k-points) on 4 vCPUs (AMD EPYC).", "r²SCAN single point with density of states (4 atoms, 2,744 k-points, spin-polarised): 18 s on 16 vCPUs (AMD EPYC).", "r²SCAN+SOC single point with density of states (4 atoms, 2,744 k-points): 34 s on 16 vCPUs (AMD EPYC).", "r²SCAN+SOC single point with band energies (4 atoms, 2,744 k-points, bands at 13 k-points): 31 s on 16 vCPUs (AMD EPYC).", "Together these used 2.0 vCPU-hours."]}}